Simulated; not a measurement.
{"formula": "AlPS4", "space_group": "P-1", "property": "effective masses", "method": {"name": "r²SCAN+rVV10 without spin–orbit coupling or phonons, as the bare bands' conductivity masses, averaged over each edge's carriers at 300 K", "program": "The DFT code and BoltzTraP2 26.3.1", "known_error": "In our tests against HSE06 with spin–orbit coupling, r²SCAN's mean masses were 8% off for the electrons of 12 semiconductors and 13% off for the holes of nine, which were mostly too light."}, "notes": ["A carrier's mass is the harmonic mean over directions.", "The distance to the next band is the least at one k-point, among the states within 0.1 eV of the edge.", "Coordinates of k are in the reciprocal axes of the conventional cell.", "The remaining notes are on the crystal's structure and ground state.", "The gap in r²SCAN+rVV10 is typically 20 to 30% too narrow, by our tests."], "structure": {"cell": {"a": 5.786, "b": 6.731, "c": 6.877, "alpha": 96.08, "beta": 98.06, "gamma": 90.71}, "sites": [["Al", "2i", 0.227, 0.3702, 0.368], ["P", "2i", 0.2892, 0.7164, 0.7197], ["S", "2i", 0.0587, 0.7324, 0.9129], ["S", "2i", 0.0731, 0.7235, 0.4489], ["S", "2i", 0.4413, 0.0878, 0.2562], ["S", "2i", 0.4548, 0.4409, 0.7176]], "relaxed_in": "r²SCAN+rVV10", "starting_structure": "a calculated one from the Alexandria database"}, "values": {"electron_mass_mₑ": 1.2, "electron_masses_by_direction_mₑ": {"at 13° from the normal to the bc plane": 0.65, "at 21° from c": 1.4, "at 17° from b": 3.4}, "electron_density_of_states_mass_mₑ": 2.0, "effective_density_of_conduction_states_at_300_K_per_cm3": 7.2e+19, "conduction_bottom_at": "near k = (0.46, 0.07, 0.04)", "distance_to_the_next_conduction_band_eV": 0.01, "hole_mass_mₑ": 1.9, "hole_masses_by_direction_mₑ": {"at 12° from a": 1.1, "at 12° from [01−1]": 2.2, "at 20° from [011]": 4.3}, "hole_density_of_states_mass_mₑ": 3.6, "effective_density_of_valence_states_at_300_K_per_cm3": 1.7e+20, "valence_top_at": "near k = (−0.31, 0.04, 0.16)", "distance_to_the_next_valence_band_eV": 0.06}, "ground_state": {"method": "r²SCAN+rVV10", "program": "dft", "energy_above_hull_meV_per_atom": 53, "magnetic_order": "none"}, "notes_on_the_results": {"notes": ["The remaining notes are on the crystal's structure and ground state.", "The crystal lies 53 meV per atom above another structure of this formula, one built by analogy with a form of GaPS₄, in space group P2_1/c.", "Another structure of this formula, a measured one (COD 1528186) in space group P222, lies 30 meV per atom below the crystal."]}, "run_times": {"this_property": ["r²SCAN+rVV10 single point with band energies, 5 runs (12 atoms, 36 k-points): from 7 s (bands at 101 k-points) to 18 s (bands at 320 k-points) on 16 vCPUs, summing to 55 s.", "r²SCAN+rVV10 single point with band energies (12 atoms, 36 k-points, bands at 2 k-points): 8 s on 4 vCPUs (AMD EPYC).", "BoltzTraP2, band interpolation and Boltzmann transport (12 atoms, 5 bands, 599 irreducible k-points): 8 s on 4 vCPUs (Intel Xeon).", "Together these used 16 vCPU-minutes."]}}